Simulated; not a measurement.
{"formula": "Ca5Zn2Sb", "space_group": "I4/mcm", "property": "Bader charges", "method": {"name": "r²SCAN, with Bader's analysis of the density", "program": "our DFT code", "known_error": "In our tests on over 100 crystals, our DFT code's and VASP's mean charges of an element differed by 0.01 e in the median, and by about 0.3 e at most, in perchlorates, where our DFT code's match a calculation with all the electrons."}, "notes": ["A Bader charge is not an oxidation state: in a salt it's usually smaller, and in an alloy it also counts how the atoms share the space.", "Our own script averages the atoms' charges, and gives any maximum of the density on a bond between two like atoms of a non-metal or metalloid to those atoms.", "Electrons between the atoms, as in an electride, count as an atom's unless the density has a maximum there.", "The values leave out spin–orbit coupling."], "caution": "The crystal's structure or ground state is in some doubt; see the notes after the results.", "structure": {"cell": {"a": 7.927, "c": 14.968}, "sites": [["Ca", "4c", 0, 0, 0], ["Ca", "16l", 0.1716, 0.6716, 0.1433], ["Zn", "8h", 0.3864, 0.8864, 0], ["Sb", "4a", 0, 0, 0.25]], "relaxed_in": "r²SCAN", "starting_structure": "a calculated one from the Alexandria database"}, "values": {"mean_charges_e": {"Ca": 1.25, "Zn": -1.9, "Sb": -2.45}, "mean_basin_volumes_Å3": {"Ca": 17.9, "Zn": 42.6, "Sb": 60.3}}, "ground_state": {"method": "r²SCAN", "program": "our DFT code", "energy_above_hull_meV_per_atom": 24, "magnetic_order": "ferromagnetic", "kind_of_order_is_decided_in_this_method": false}, "notes_on_the_results": {"notes": ["The remaining notes are on the crystal's structure and ground state.", "The magnetic order is undecided, since the lowest states are too close to rank with confidence. DFT often gives a metal weak moments that the real one lacks, so this one's may not be real."]}, "run_times": {"this_property": ["Our DFT code, r²SCAN single point with Bader charges (16 atoms, 200 k-points, spin-polarised): 60 s on 16 vCPUs (AMD EPYC)."]}}